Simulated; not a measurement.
{"material": "amorphous B₀.₈Nb₀.₂O₁.₇ on Si", "family": "amorphous insulators on silicon, germanium and other cubic channels", "design": {"channel": "Si", "host": "B", "guest": "Nb", "share": 0.2, "nitrogen": 0}, "what": "one periodic stack of amorphous B₀.₈Nb₀.₂O₁.₇ and Si(001), with two interfaces", "formula": "Nb10B40O101Si88", "method": "A stack is periodic, with two abrupt interfaces on Si(001), and has no native oxide, interlayer, hydrogen or fixed charge. The insulator has just enough extra anions to take the electrons of the faces' cut bonds. The insulator was melted and quenched between the faces by the learned potential PET-MAD, with every mass set to 25 u, under restraints that keep the channel whole, its back bonds free of anions, the anions apart and the film unpolarised. Then r²SCAN relaxed it for up to about eight steps at one k-point, with the channel's inner planes held, and lined up the two sides by the potentials at their atoms. The insulator's edges are medians over 6 cells of the glass alone, which PET-MAD quenched and r²SCAN relaxed. They are from PBE0 with 1/ε∞ of exact exchange, in one snapshot of PET-MAD's zero-point and 300 K vibrations. The channel's edges are HSE06's at r²SCAN's lattice, with the valence edge raised as spin–orbit coupling raises r²SCAN's. The code is our DFT code, but for the channel's lattice and spin–orbit shift and the glass's ε∞, which are VASP's.", "check_against_measurements": {"summary": "This method failed its check, against internal photoemission from one group on 12 channels and photoemission from seven groups on silicon. Between channels, a change in the insulator's conduction edge over the channel's valence edge was 0.68 eV off (root mean square), where 0.5 was allowed and predicting no change gives 0.70. A change of insulator was 0.69 eV off for electrons, against 0.64, and 0.87 for holes, against 0.92. Without silica, both were about twice as far off as predicting no change. Against internal photoemission, the conduction edges of insulators other than silica lay 0.5 eV too low on silicon, on average, and 0.5 eV too high on germanium. Barriers for holes were 0.7 eV too high on average, and Al₂O₃'s and HfO₂'s on silicon 0.9 to 2.3 eV too high. Nine of the alloy channels weren't compared, SiGe among them. The channel's gap, which the barrier for electrons subtracts, is unchecked, as are the density, the permittivity and the bonds.", "properties": {}}, "caveats": ["The potential feels no long-range field, and it sets where the ions near the interface end up, and so the interface's dipole. Melting eight pairs again in r²SCAN moved their mean barriers by up to 0.7 eV, and the standard errors leave that out.", "A stack has a gap if r²SCAN gives it over 0.3 eV at its one k-point. The others are averaged in, and the mean is unsound if they are the majority.", "By our own rule, a cell is partly crystallised if its cations' strongest Bragg peak is over half a perfect crystal's. Glassy ones have 0.15 to 0.4 of it, and some lie between.", "The hybrid's gaps of these glasses can miss those of real films by about 2 eV either way. Silica's is 9.9 eV against a measured 8.9 (Afanas'ev and Stesmans, 2000)."], "this_stack": {"electron_barrier_ev": null, "hole_barrier_ev": null, "r2scan_gap_at_one_k_point_ev": 0.056}, "mean_of_all_stacks": {"electron_barrier_ev": null, "hole_barrier_ev": null, "percent_with_a_gap": 30.0}, "partly_crystallised": false, "strongest_bragg_peak_of_the_cations": 0.164, "mean_atom_of_the_channel_faces": {"bonds_to_insulator_anions": 2.0, "bonds_to_insulator_cations": 0.0, "bonds_along_the_face": 0.0, "share_with_under_four_bonds": 0.0}, "largest_force_left_ev_angstrom": 0.09, "quench_ps": 13.8, "structure_from_learned_potential": {"lattice_angstrom": [[10.88, 0.0, 0.0], [0.0, 10.88, 0.0], [0.0, 0.0, 35.031]], "sites_fractional": [["Si", 0.9754, 0.969, 0.3894], ["Si", 0.2747, 0.2734, 0.3902], ["Si", 0.0134, 0.5179, 0.3902], ["Si", 0.2188, 0.7239, 0.3893], ["Si", 0.5212, 0.0196, 0.3855], ["Si", 0.7234, 0.2244, 0.3881], ["Si", 0.4756, 0.4815, 0.3882], ["Si", 0.7627, 0.7719, 0.3904], ["Si", 0.1246, 0.3752, 0.352], ["Si", 0.3749, 0.1291, 0.3496], ["Si", 0.118, 0.8674, 0.3494], ["Si", 0.3674, 0.623, 0.35], ["Si", 0.6202, 0.3723, 0.3503], ["Si", 0.8731, 0.1199, 0.3514], ["Si", 0.6286, 0.8769, 0.3482], ["Si", 0.8706, 0.6255, 0.3517], ["Si", 0.9992, 0.2486, 0.3128], ["Si", 0.2477, 0.9983, 0.3123], ["Si", 0.9946, 0.7459, 0.3103], ["Si", 0.2468, 0.4976, 0.3107], ["Si", 0.4985, 0.2503, 0.3099], ["Si", 0.7523, 0.0003, 0.3098], ["Si", 0.4977, 0.7489, 0.3119], ["Si", 0.7483, 0.4986, 0.3122], ["Si", 0.125, 0.125, 0.2717], ["Si", 0.375, 0.375, 0.2717], ["Si", 0.125, 0.625, 0.2717], ["Si", 0.375, 0.875, 0.2717], ["Si", 0.625, 0.125, 0.2717], ["Si", 0.875, 0.375, 0.2717], ["Si", 0.625, 0.625, 0.2717], ["Si", 0.875, 0.875, 0.2717], ["Si", 0.0, 0.0, 0.2329], ["Si", 0.25, 0.25, 0.2329], ["Si", 0.0, 0.5, 0.2329], ["Si", 0.25, 0.75, 0.2329], ["Si", 0.5, 0.0, 0.2329], ["Si", 0.75, 0.25, 0.2329], ["Si", 0.5, 0.5, 0.2329], ["Si", 0.75, 0.75, 0.2329], ["Si", 0.125, 0.375, 0.1941], ["Si", 0.375, 0.125, 0.1941], ["Si", 0.125, 0.875, 0.1941], ["Si", 0.375, 0.625, 0.1941], ["Si", 0.625, 0.375, 0.1941], ["Si", 0.875, 0.125, 0.1941], ["Si", 0.625, 0.875, 0.1941], ["Si", 0.875, 0.625, 0.1941], ["Si", 0.0, 0.25, 0.1553], ["Si", 0.25, 0.0, 0.1553], ["Si", 0.0, 0.75, 0.1553], ["Si", 0.25, 0.5, 0.1553], ["Si", 0.5, 0.25, 0.1553], ["Si", 0.75, 0.0, 0.1553], ["Si", 0.5, 0.75, 0.1553], ["Si", 0.75, 0.5, 0.1553], ["Si", 0.125, 0.125, 0.1165], ["Si", 0.375, 0.375, 0.1165], ["Si", 0.125, 0.625, 0.1165], ["Si", 0.375, 0.875, 0.1165], ["Si", 0.625, 0.125, 0.1165], ["Si", 0.875, 0.375, 0.1165], ["Si", 0.625, 0.625, 0.1165], ["Si", 0.875, 0.875, 0.1165], ["Si", 0.0079, 0.9973, 0.079], ["Si", 0.25, 0.2472, 0.0778], ["Si", 0.0023, 0.5026, 0.0781], ["Si", 0.2478, 0.7492, 0.0776], ["Si", 0.5021, 0.0024, 0.0774], ["Si", 0.7483, 0.2478, 0.0789], ["Si", 0.5016, 0.5022, 0.078], ["Si", 0.7484, 0.7484, 0.0774], ["Si", 0.129, 0.3775, 0.0403], ["Si", 0.3762, 0.1257, 0.0382], ["Si", 0.1289, 0.8765, 0.0377], ["Si", 0.3748, 0.6262, 0.0395], ["Si", 0.6269, 0.3748, 0.0403], ["Si", 0.8822, 0.1245, 0.0437], ["Si", 0.6274, 0.8774, 0.0386], ["Si", 0.8779, 0.6265, 0.039], ["Si", 0.9834, 0.268, 0.0054], ["Si", 0.2761, 0.979, 0.999], ["Si", 0.9811, 0.7726, 0.0007], ["Si", 0.2711, 0.481, 0.0012], ["Si", 0.4799, 0.2762, 0.0017], ["Si", 0.7824, 0.9842, 0.0049], ["Si", 0.4812, 0.77, 0.0022], ["Si", 0.778, 0.473, 0.0033], ["O", 0.7286, 0.8893, 0.551], ["O", 0.5452, 0.5285, 0.9243], ["B", 0.3766, 0.6108, 0.7531], ["O", 0.7265, 0.0858, 0.975], ["B", 0.056, 0.5572, 0.8181], ["O", 0.9044, 0.8607, 0.8115], ["O", 0.4514, 0.7875, 0.4635], ["Nb", 0.1766, 0.072, 0.459], ["O", 0.7672, 0.3107, 0.6235], ["O", 0.6994, 0.9996, 0.7632], ["O", 0.0852, 0.511, 0.7832], ["O", 0.0015, 0.337, 0.6914], ["B", 0.5248, 0.449, 0.7435], ["O", 0.9941, 0.9362, 0.7358], ["O", 0.6491, 0.4372, 0.7414], ["O", 0.9833, 0.762, 0.6937], ["O", 0.301, 0.5123, 0.6385], ["O", 0.2237, 0.9033, 0.5995], ["B", 0.1141, 0.371, 0.566], ["O", 0.4784, 0.1196, 0.7672], ["B", 0.3477, 0.6893, 0.816], ["O", 0.4838, 0.2204, 0.8261], ["O", 0.6521, 0.0291, 0.685], ["O", 0.507, 0.2045, 0.6509], ["O", 0.811, 0.3554, 0.8505], ["O", 0.3377, 0.6705, 0.5937], ["B", 0.3164, 0.6312, 0.63], ["B", 0.398, 0.9047, 0.8085], ["O", 0.2207, 0.0596, 0.6458], ["Nb", 0.7965, 0.0012, 0.8089], ["O", 0.5542, 0.781, 0.5649], ["B", 0.0277, 0.2635, 0.7221], ["O", 0.9846, 0.7178, 0.6282], ["O", 0.7168, 0.0795, 0.6125], ["O", 0.6969, 0.7245, 0.4291], ["O", 0.6694, 0.7317, 0.5068], ["O", 0.0845, 0.5903, 0.9094], ["B", 0.0173, 0.7949, 0.6576], ["O", 0.9749, 0.5265, 0.6612], ["B", 0.6166, 0.1082, 0.9574], ["B", 0.0846, 0.4852, 0.888], ["O", 0.1919, 0.0298, 0.7258], ["O", 0.3103, 0.9667, 0.4649], ["O", 0.2746, 0.7975, 0.4246], ["B", 0.9458, 0.5995, 0.6314], ["O", 0.2718, 0.2619, 0.7063], ["B", 0.1111, 0.612, 0.9468], ["O", 0.4784, 0.5448, 0.7638], ["O", 0.9846, 0.2288, 0.8659], ["B", 0.7184, 0.3863, 0.5021], ["O", 0.2566, 0.4179, 0.7541], ["O", 0.0058, 0.1409, 0.7191], ["O", 0.0833, 0.4858, 0.8493], ["B", 0.4904, 0.0285, 0.905], ["B", 0.6409, 0.9008, 0.6773], ["O", 0.5033, 0.551, 0.5002], ["Nb", 0.3296, 0.1802, 0.6622], ["O", 0.2233, 0.2153, 0.4296], ["O", 0.1171, 0.6197, 0.4045], ["O", 0.989, 0.3343, 0.5639], ["B", 0.96, 0.7563, 0.7976], ["B", 0.6887, 0.3747, 0.8581], ["O", 0.6217, 0.2806, 0.8746], ["O", 0.6353, 0.4879, 0.8539], ["O", 0.5943, 0.8379, 0.7072], ["B", 0.3684, 0.8751, 0.4412], ["O", 0.3769, 0.3769, 0.4025], ["O", 0.2178, 0.046, 0.9611], ["O", 0.971, 0.7347, 0.7593], ["O", 0.2721, 0.831, 0.7146], ["O", 0.5573, 0.6883, 0.971], ["O", 0.0896, 0.3737, 0.9066], ["B", 0.9861, 0.8126, 0.7293], ["O", 0.3558, 0.4194, 0.577], ["Nb", 0.5441, 0.9808, 0.7394], ["B", 0.1724, 0.9509, 0.6305], ["O", 0.4493, 0.3655, 0.7256], ["Nb", 0.5677, 0.6724, 0.4645], ["B", 0.3157, 0.3823, 0.5424], ["B", 0.4467, 0.1224, 0.8047], ["B", 0.2749, 0.4232, 0.6094], ["B", 0.5231, 0.2126, 0.8634], ["O", 0.7371, 0.395, 0.5419], ["O", 0.3504, 0.8095, 0.829], ["O", 0.046, 0.7039, 0.9648], ["B", 0.1351, 0.1327, 0.9482], ["O", 0.5724, 0.7641, 0.8739], ["O", 0.8184, 0.41, 0.48], ["O", 0.1257, 0.1137, 0.5033], ["O", 0.549, 0.2114, 0.9656], ["O", 0.4512, 0.9346, 0.4151], ["O", 0.4669, 0.8799, 0.7756], ["O", 0.6915, 0.9845, 0.8448], ["B", 0.8487, 0.3858, 0.4425], ["O", 0.4646, 0.1383, 0.8887], ["O", 0.8755, 0.5507, 0.6016], ["O", 0.4752, 0.9806, 0.5924], ["O", 0.8531, 0.1655, 0.8178], ["O", 0.1454, 0.4245, 0.5991], ["O", 0.9408, 0.4541, 0.4264], ["O", 0.7136, 0.2767, 0.699], ["B", 0.9335, 0.4403, 0.6861], ["B", 0.0658, 0.2573, 0.8939], ["O", 0.3958, 0.7093, 0.9059], ["B", 0.3122, 0.7268, 0.6958], ["O", 0.4297, 0.9252, 0.8955], ["O", 0.0553, 0.1891, 0.9731], ["O", 0.0769, 0.9037, 0.6516], ["B", 0.6502, 0.7947, 0.5386], ["O", 0.3082, 0.671, 0.7798], ["O", 0.3945, 0.0138, 0.7027], ["B", 0.3249, 0.3504, 0.7288], ["Nb", 0.3636, 0.8297, 0.5732], ["O", 0.1923, 0.3527, 0.5365], ["O", 0.8698, 0.8705, 0.4027], ["O", 0.2923, 0.298, 0.6297], ["O", 0.0013, 0.6697, 0.823], ["B", 0.7298, 0.3908, 0.7157], ["O", 0.0399, 0.0154, 0.4286], ["O", 0.5297, 0.55, 0.4254], ["O", 0.6664, 0.8526, 0.6424], ["O", 0.3871, 0.594, 0.8386], ["O", 0.1281, 0.1606, 0.9107], ["O", 0.3762, 0.3786, 0.9879], ["O", 0.3864, 0.0228, 0.8208], ["O", 0.1991, 0.5452, 0.9657], ["O", 0.3534, 0.627, 0.7152], ["O", 0.8272, 0.4623, 0.706], ["O", 0.622, 0.1214, 0.403], ["O", 0.0643, 0.3126, 0.7562], ["Nb", 0.6362, 0.9352, 0.595], ["B", 0.2847, 0.955, 0.7135], ["O", 0.7111, 0.533, 0.9662], ["O", 0.5744, 0.0188, 0.9342], ["O", 0.3067, 0.7249, 0.6572], ["B", 0.4599, 0.8057, 0.8931], ["B", 0.4984, 0.4263, 0.5018], ["Nb", 0.8428, 0.3932, 0.5831], ["B", 0.6028, 0.5839, 0.9541], ["Nb", 0.516, 0.6025, 0.8753], ["B", 0.0661, 0.0336, 0.726], ["O", 0.6031, 0.3612, 0.4904], ["O", 0.3791, 0.8729, 0.9871], ["O", 0.8813, 0.37, 0.9898], ["O", 0.8796, 0.8795, 0.9879], ["B", 0.1343, 0.4135, 0.7646], ["O", 0.3964, 0.3643, 0.5128], ["O", 0.3124, 0.8262, 0.5279], ["B", 0.8818, 0.2518, 0.8449], ["Nb", 0.6718, 0.187, 0.6543], ["O", 0.7882, 0.2928, 0.4245]]}, "structure_after_r2scan": {"lattice_angstrom": [[10.88, 0.0, 0.0], [0.0, 10.88, 0.0], [0.0, 0.0, 35.031]], "sites_fractional": [["Si", 0.9751, 0.971, 0.3876], ["Si", 0.2748, 0.2742, 0.3885], ["Si", 0.0198, 0.5219, 0.3871], ["Si", 0.2238, 0.7265, 0.386], ["Si", 0.524, 0.026, 0.385], ["Si", 0.7277, 0.2298, 0.3868], ["Si", 0.4739, 0.4823, 0.3853], ["Si", 0.7633, 0.7737, 0.3881], ["Si", 0.1262, 0.3756, 0.3503], ["Si", 0.3758, 0.13, 0.3489], ["Si", 0.1193, 0.8709, 0.3484], ["Si", 0.3684, 0.6236, 0.3476], ["Si", 0.6226, 0.3753, 0.3494], ["Si", 0.8745, 0.1227, 0.3504], ["Si", 0.6267, 0.8792, 0.3479], ["Si", 0.8718, 0.6272, 0.3506], ["Si", 0.0, 0.2494, 0.3118], ["Si", 0.2493, 0.9997, 0.3115], ["Si", 0.9961, 0.7477, 0.3098], ["Si", 0.2476, 0.4974, 0.3094], ["Si", 0.4999, 0.2514, 0.3097], ["Si", 0.7523, 0.0011, 0.3096], ["Si", 0.4991, 0.7503, 0.3109], ["Si", 0.75, 0.5, 0.3113], ["Si", 0.125, 0.125, 0.2717], ["Si", 0.375, 0.375, 0.2717], ["Si", 0.125, 0.625, 0.2717], ["Si", 0.375, 0.875, 0.2717], ["Si", 0.625, 0.125, 0.2717], ["Si", 0.875, 0.375, 0.2717], ["Si", 0.625, 0.625, 0.2717], ["Si", 0.875, 0.875, 0.2717], ["Si", 0.0, 0.0, 0.2329], ["Si", 0.25, 0.25, 0.2329], ["Si", 0.0, 0.5, 0.2329], ["Si", 0.25, 0.75, 0.2329], ["Si", 0.5, 0.0, 0.2329], ["Si", 0.75, 0.25, 0.2329], ["Si", 0.5, 0.5, 0.2329], ["Si", 0.75, 0.75, 0.2329], ["Si", 0.125, 0.375, 0.1941], ["Si", 0.375, 0.125, 0.1941], ["Si", 0.125, 0.875, 0.1941], ["Si", 0.375, 0.625, 0.1941], ["Si", 0.625, 0.375, 0.1941], ["Si", 0.875, 0.125, 0.1941], ["Si", 0.625, 0.875, 0.1941], ["Si", 0.875, 0.625, 0.1941], ["Si", 0.0, 0.25, 0.1553], ["Si", 0.25, 0.0, 0.1553], ["Si", 0.0, 0.75, 0.1553], ["Si", 0.25, 0.5, 0.1553], ["Si", 0.5, 0.25, 0.1553], ["Si", 0.75, 0.0, 0.1553], ["Si", 0.5, 0.75, 0.1553], ["Si", 0.75, 0.5, 0.1553], ["Si", 0.125, 0.125, 0.1165], ["Si", 0.375, 0.375, 0.1165], ["Si", 0.125, 0.625, 0.1165], ["Si", 0.375, 0.875, 0.1165], ["Si", 0.625, 0.125, 0.1165], ["Si", 0.875, 0.375, 0.1165], ["Si", 0.625, 0.625, 0.1165], ["Si", 0.875, 0.875, 0.1165], ["Si", 0.0071, 0.998, 0.0785], ["Si", 0.249, 0.2476, 0.0777], ["Si", 0.0024, 0.5023, 0.0777], ["Si", 0.2482, 0.748, 0.0775], ["Si", 0.5027, 0.0017, 0.0775], ["Si", 0.7481, 0.2472, 0.0786], ["Si", 0.5026, 0.5008, 0.0776], ["Si", 0.7489, 0.7475, 0.0774], ["Si", 0.1273, 0.3762, 0.0394], ["Si", 0.3755, 0.1247, 0.0386], ["Si", 0.1275, 0.8742, 0.0375], ["Si", 0.3748, 0.6242, 0.0391], ["Si", 0.6254, 0.3716, 0.0391], ["Si", 0.8804, 0.1239, 0.0426], ["Si", 0.6275, 0.8762, 0.0386], ["Si", 0.8766, 0.6249, 0.0383], ["Si", 0.9803, 0.2679, 0.0042], ["Si", 0.2761, 0.9774, 0.0], ["Si", 0.9794, 0.7715, 0.0001], ["Si", 0.2715, 0.4791, 0.0008], ["Si", 0.4771, 0.272, 0.0007], ["Si", 0.7808, 0.9823, 0.0041], ["Si", 0.48, 0.7704, 0.0023], ["Si", 0.7756, 0.4719, 0.0026], ["O", 0.7407, 0.8761, 0.5431], ["O", 0.5431, 0.5345, 0.9224], ["B", 0.4414, 0.6139, 0.7426], ["O", 0.7202, 0.0787, 0.9734], ["B", 0.1002, 0.5557, 0.8192], ["O", 0.9446, 0.8592, 0.8113], ["O", 0.457, 0.7955, 0.4625], ["Nb", 0.1712, 0.0767, 0.4578], ["O", 0.8039, 0.3054, 0.6169], ["O", 0.77, 0.9895, 0.7541], ["O", 0.154, 0.5185, 0.7859], ["O", 0.0671, 0.3261, 0.6921], ["B", 0.5807, 0.4428, 0.7359], ["O", 0.0558, 0.9287, 0.7368], ["O", 0.7033, 0.4218, 0.7337], ["O", 0.0193, 0.758, 0.6944], ["O", 0.3327, 0.5056, 0.6327], ["O", 0.2457, 0.9005, 0.5987], ["B", 0.1447, 0.3581, 0.562], ["O", 0.5496, 0.1217, 0.7591], ["B", 0.4057, 0.6922, 0.8055], ["O", 0.5303, 0.2243, 0.8175], ["O", 0.7049, 0.0152, 0.6768], ["O", 0.5482, 0.1955, 0.6466], ["O", 0.8241, 0.3517, 0.8504], ["O", 0.3412, 0.655, 0.583], ["B", 0.349, 0.6205, 0.6203], ["B", 0.458, 0.9073, 0.798], ["O", 0.2606, 0.0542, 0.6461], ["Nb", 0.8334, 0.9951, 0.805], ["O", 0.5698, 0.7693, 0.5617], ["B", 0.092, 0.2608, 0.7247], ["O", 0.0374, 0.71, 0.6295], ["O", 0.7419, 0.0722, 0.6034], ["O", 0.6954, 0.7262, 0.4265], ["O", 0.6791, 0.7071, 0.5037], ["O", 0.0876, 0.5874, 0.9089], ["B", 0.0587, 0.7906, 0.6588], ["O", 0.0393, 0.5131, 0.6594], ["B", 0.6155, 0.1071, 0.9539], ["B", 0.0936, 0.4814, 0.8886], ["O", 0.2554, 0.0149, 0.7258], ["O", 0.2968, 0.962, 0.4629], ["O", 0.2918, 0.7978, 0.4194], ["B", 0.0008, 0.5901, 0.6316], ["O", 0.3189, 0.2539, 0.7068], ["B", 0.1111, 0.6111, 0.9467], ["O", 0.5413, 0.5463, 0.7537], ["O", 0.9942, 0.2205, 0.8659], ["B", 0.7448, 0.4063, 0.5009], ["O", 0.3116, 0.4228, 0.7508], ["O", 0.0756, 0.1368, 0.7248], ["O", 0.1091, 0.4783, 0.8497], ["B", 0.498, 0.0365, 0.8973], ["B", 0.6828, 0.8877, 0.669], ["O", 0.4879, 0.5555, 0.4967], ["Nb", 0.3741, 0.1724, 0.6616], ["O", 0.2225, 0.2179, 0.4282], ["O", 0.1224, 0.6234, 0.4018], ["O", 0.0171, 0.3361, 0.5573], ["B", 0.9993, 0.7536, 0.7982], ["B", 0.7048, 0.3834, 0.8584], ["O", 0.6261, 0.2952, 0.8732], ["O", 0.6638, 0.5012, 0.855], ["O", 0.6324, 0.8305, 0.6992], ["B", 0.371, 0.8815, 0.4398], ["O", 0.3771, 0.3776, 0.4003], ["O", 0.217, 0.0454, 0.9624], ["O", 0.0082, 0.731, 0.7597], ["O", 0.3347, 0.8273, 0.7022], ["O", 0.5501, 0.6942, 0.9682], ["O", 0.0883, 0.3708, 0.9071], ["B", 0.0301, 0.8082, 0.73], ["O", 0.3877, 0.3979, 0.5747], ["Nb", 0.6129, 0.9841, 0.731], ["B", 0.2059, 0.9486, 0.631], ["O", 0.4984, 0.361, 0.7201], ["Nb", 0.5653, 0.6728, 0.4613], ["B", 0.3478, 0.365, 0.5396], ["B", 0.5038, 0.1247, 0.7955], ["B", 0.3066, 0.4067, 0.6067], ["B", 0.5424, 0.2196, 0.8569], ["O", 0.7624, 0.4217, 0.5406], ["O", 0.4096, 0.8126, 0.8183], ["O", 0.0432, 0.7024, 0.9635], ["B", 0.136, 0.1314, 0.949], ["O", 0.5902, 0.7734, 0.8783], ["O", 0.8477, 0.4061, 0.4793], ["O", 0.1171, 0.1156, 0.5021], ["O", 0.5388, 0.2021, 0.9637], ["O", 0.456, 0.9543, 0.4182], ["O", 0.5295, 0.8821, 0.7661], ["O", 0.7059, 0.9646, 0.8317], ["B", 0.8635, 0.3856, 0.4405], ["O", 0.4719, 0.1402, 0.8772], ["O", 0.9247, 0.5466, 0.6024], ["O", 0.4979, 0.9685, 0.5921], ["O", 0.8665, 0.1634, 0.8167], ["O", 0.1769, 0.4005, 0.5966], ["O", 0.9516, 0.4543, 0.4232], ["O", 0.7681, 0.2552, 0.6934], ["B", 0.9957, 0.4251, 0.6835], ["B", 0.0719, 0.2532, 0.8946], ["O", 0.3938, 0.7135, 0.8949], ["B", 0.3777, 0.7235, 0.6843], ["O", 0.4329, 0.9319, 0.891], ["O", 0.049, 0.1881, 0.9711], ["O", 0.113, 0.9025, 0.6536], ["B", 0.6618, 0.778, 0.534], ["O", 0.3732, 0.677, 0.7683], ["O", 0.4497, 0.0157, 0.6966], ["B", 0.3747, 0.348, 0.7262], ["Nb", 0.3829, 0.8236, 0.5719], ["O", 0.2242, 0.3401, 0.5328], ["O", 0.8701, 0.872, 0.4005], ["O", 0.3292, 0.2905, 0.6303], ["O", 0.0415, 0.6666, 0.8231], ["B", 0.7844, 0.3699, 0.709], ["O", 0.037, 0.02, 0.4268], ["O", 0.5254, 0.5546, 0.4222], ["O", 0.705, 0.8391, 0.634], ["O", 0.4349, 0.5965, 0.8288], ["O", 0.1374, 0.1597, 0.9112], ["O", 0.375, 0.3762, 0.986], ["O", 0.4387, 0.0255, 0.8091], ["O", 0.2015, 0.546, 0.965], ["O", 0.419, 0.6252, 0.7042], ["O", 0.8822, 0.4412, 0.6991], ["O", 0.6259, 0.1275, 0.4013], ["O", 0.1179, 0.3225, 0.7579], ["Nb", 0.6599, 0.9261, 0.5886], ["B", 0.3459, 0.9492, 0.7079], ["O", 0.7045, 0.5348, 0.9662], ["O", 0.5892, 0.0326, 0.9239], ["O", 0.3707, 0.7191, 0.6455], ["B", 0.4652, 0.8126, 0.8895], ["B", 0.5144, 0.4352, 0.4992], ["Nb", 0.8772, 0.3997, 0.579], ["B", 0.5985, 0.5881, 0.9537], ["Nb", 0.5356, 0.6125, 0.8742], ["B", 0.1303, 0.025, 0.7282], ["O", 0.6307, 0.3957, 0.4871], ["O", 0.3801, 0.874, 0.9859], ["O", 0.8787, 0.3697, 0.9875], ["O", 0.8783, 0.8784, 0.9863], ["B", 0.1929, 0.4206, 0.7652], ["O", 0.4308, 0.35, 0.5107], ["O", 0.3365, 0.8462, 0.5268], ["B", 0.8932, 0.2479, 0.8448], ["Nb", 0.7143, 0.1777, 0.6468], ["O", 0.7937, 0.298, 0.4232]]}, "definitions": "The barrier for holes is the channel's valence edge less the insulator's, and that for electrons is the insulator's conduction edge less the channel's. By our own rule, the glass's valence edge passes over one filled level for every 20 anions, which in oxides usually puts it 0.2 to 0.7 eV under the highest, and with nitrogen can put it further. Its conduction edge passes over up to as many empty levels that are spread over fewer than ten atoms.", "notes_on_the_results": {"why_null": "Most of this design's stacks have no gap, so charge can cross their interfaces and pin the line-up. The mean barriers are left null, as are those of each stack with no gap."}, "run_times": ["r²SCAN and HSE06 on the channel's crystal in our DFT code (8 atoms): 26 s on 16 vCPUs (Intel Xeon).", "melt, quench and vibrations of the glass with PET-MAD, 6 runs (119 atoms): 2,079 to 3,097 s each on 4 vCPUs (AMD EPYC, Intel Xeon).", "r²SCAN relaxation of the glass in our DFT code, 6 runs (119 atoms): 499 to 1,182 s each on 16 vCPUs (AMD EPYC, Intel Xeon).", "levels of the glass in our DFT code, once with HSE06 and twice with dielectric-dependent PBE0, 6 runs (119 atoms): 272 to 757 s each on 16 vCPUs (AMD EPYC, Intel Xeon).", "melt and quench of the insulator on the channel with PET-MAD, 10 runs (239 atoms): 668 to 5,794 s each on 16 vCPUs (AMD EPYC, Intel Xeon).", "r²SCAN relaxation of the stack in our DFT code, 10 runs (239 atoms): 198 to 500 s each on 16 vCPUs (AMD EPYC, Intel Xeon)."]}